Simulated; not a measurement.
{"formula": "NaBCl4", "space_group": "I-42m", "property": "refractive index and optical absorption", "method": {"name": "r²SCAN by independent particles, moved to HSE06's gap, without excitons, local fields, phonons or spin–orbit coupling", "program": "our DFT code", "known_error": "In our tests on 54 crystals with direct gaps over 1.2 eV, it missed the refractive index measured below the gap by 3% on average, while Abbe numbers were about a quarter too high, and absorption near the edge was often only half the measured."}, "notes": ["The onsets rest on HSE06's gap, which is too narrow in such halides, and leave out excitons, which lower a real edge and so take back part of that error. In our tests on five, that gap lay from 1.5 eV under the measured edge of absorption to 0.3 above it.", "Coordinates of k are in the reciprocal axes of the conventional cell.", "The remaining notes are on the crystal's structure and ground state.", "The gap of a halide in r²SCAN is typically 25 to 35% too narrow, by our tests."], "values": {"refractive_index_at_long_wavelengths": 1.64, "electronic_permittivity": 2.69, "refractive_index_at_589_nm": 1.66, "refractive_index_at_589_nm_by_polarisation": {"across c": 1.65, "along c": 1.66}, "birefringence_at_long_wavelengths": 0.01, "birefringence_at_589_nm": 0.01, "abbe_number": 55, "onset_of_direct_absorption_at_1_per_μm_eV": 7.82, "onset_above_band_gap_eV": 1.07, "onset_of_direct_absorption_at_10_per_μm_eV": 8.27, "direct_absorption_at_589_nm_per_μm": 0, "efficiency_of_an_ideal_solar_cell_0.5_μm_thick_by_direct_absorption_percent": 0.0}, "structure": {"cell": {"a": 6.212, "c": 7.276}, "sites": [["Na", "2a", 0, 0, 0], ["B", "2b", 0, 0, 0.5], ["Cl", "8i", 0.172, 0.172, 0.3509]], "relaxed_in": "r²SCAN", "starting_structure": "a calculated one, made by putting other elements into a structure from the Materials Project or the Crystallography Open Database and relaxing it with the learned potential PET-OMat"}, "ground_state": {"method": "r²SCAN", "program": "our DFT code", "energy_above_hull_meV_per_atom": 13, "magnetic_order": "none"}, "repeats": [{"of": "an absorption spectrum", "report": ["Optical spectrum by independent particles, in VASP with r²SCAN, on the structure that r²SCAN relaxed in our DFT code, without excitons, local fields, phonons or spin–orbit coupling. It takes from our DFT code what the highest bands add to ε₁. VASP's own direct gap at our DFT code's k-point is 6.16 eV, against 6.14 in our DFT code. VASP's spectrum is moved to the first run's gaps in HSE06, which weren't repeated here.", "It gives: Kane energy of the transition across the least direct gap, 0.00 eV; photon energy at which absorption reaches 1 per μm, 7.83 eV; height of the onset of absorption above the band gap, 1.08 eV; absorption coefficient at 589 nm, 0.00 per μm; spread of the onset of absorption between polarisations, 0.15 eV; refractive index at 589 nm, 1.66; birefringence at 589 nm, 0.010; electronic permittivity by independent particles, 2.71; Abbe number, 55.5; long-wave birefringence by independent particles, 0.010; limiting solar efficiency of a film 500 nm thick, 0.0%."]}], "notes_on_the_results": {"notes": ["Every transition is moved up by 1.04 eV, which makes the least direct gap 7.18 eV, as in HSE06. The band gap in HSE06 is 6.75 eV, and without phonons nothing is absorbed between the two.", "The transition across r²SCAN's least direct gap, at the zone-boundary point k = (0, 0, 1), is forbidden or nearly so: its Kane energy 2|p|²/m is under 0.01 eV. The first transition at that point whose mean Kane energy is 1 eV or more lies 1.29 eV higher.", "Direct absorption that is under 1 per μm, but can still matter in a thick piece, begins at the least direct gap of 7.18 eV.", "Some polarisation reaches 1 per μm at 7.80 eV, and at 7.98 eV all of them do, a spread of 0.17 eV. By axis, it is first reached at 7.80 eV across c and 7.98 eV along c.", "Up to 14 eV, the mean ε₂, smoothed by 0.1 eV, has peaks of 6.2 at 9.9 eV, 5.1 at 11.6 eV and 5.6 at 12.9 eV.", "The remaining notes are on the crystal's structure and ground state.", "Another structure of this formula, one built by analogy with a form of LiGaCl₄, in space group P2_1/c, lies 10 meV per atom below the crystal."]}, "run_times": {"this_property": ["Our DFT code, HSE06 single point with band energies (6 atoms, 45 k-points, bands at 3 k-points): 16 s on 16 vCPUs (Intel Xeon).", "Our DFT code, r²SCAN single point with independent-particle optics (6 atoms, 5×5×5 k-mesh, 49 bands, k·p interpolation between the k-points): 24 s on 4 vCPUs (Intel Xeon).", "Our DFT code, r²SCAN single point with independent-particle optics (6 atoms, 5×5×5 k-mesh, 1 k-point for the optics, 18 empty bands): 8 s on 4 vCPUs (Intel Xeon).", "Together these used 6.4 vCPU-minutes."]}}